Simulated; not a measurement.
{"formula": "Mg5Au6In", "space_group": "Immm", "property": "plasma frequency and Fermi velocity", "method": {"name": "r²SCAN", "program": "The DFT code and BoltzTraP2 26.3.1", "known_error": "In our tests on 28 metals, its plasma frequencies missed the measured ones by 13% in the median and were mostly too high, most of all in the magnets Fe and FeSn, at 1.7 and 2.6 times the measured."}, "notes": ["BoltzTraP2 interpolated the bands from 1173 irreducible k-points. The sums over the Fermi surface are at 300 K, without spin–orbit coupling. The plasma frequency is Drude's, unscreened. All electrons are taken to have one mean free path λ, which isn't calculated. Correlations that make electrons heavier are left out."], "structure": {"cell": {"a": 4.625, "b": 6.688, "c": 13.869}, "sites": [["Mg", "2a", 0, 0, 0], ["Mg", "4i", 0, 0, 0.3359], ["Mg", "4j", 0.5, 0, 0.1683], ["Au", "4h", 0, 0.2654, 0.5], ["Au", "8l", 0, 0.242, 0.1714], ["In", "2d", 0.5, 0, 0.5]], "relaxed_in": "r²SCAN", "starting_structure": "a calculated one from the Alexandria database"}, "values": {"plasma_frequency_eV": 7.19, "rms_fermi_velocity_1e5_m_per_s": 11.7, "resistivity_times_mean_free_path_1e-16_ohm_m2": 11.6, "lowest_plasma_frequency_eV": 6.61, "highest_plasma_frequency_eV": 7.65, "resistivity_times_mean_free_path_along_best_axis_1e-16_ohm_m2": 10.3, "resistivity_times_mean_free_path_along_worst_axis_1e-16_ohm_m2": 13.9}, "ground_state": {"method": "r²SCAN", "program": "dft", "energy_above_hull_meV_per_atom": 6, "magnetic_order": "none"}, "notes_on_the_results": {"notes": ["The plasma frequency is 7.65 eV along b, 7.26 along a and 6.61 along c, with a root mean square of 7.19. On their own k-mesh, these sums have 0.26 states per eV and atom at the Fermi level.", "The resistivity times λ is 10.3 × 10⁻¹⁶ Ω m² along b, 11.1 along a and 13.9 along c, with a harmonic mean of 11.6."]}, "run_times": {"this_property": ["r²SCAN single point with band energies, 8 runs (12 atoms, 192 k-points): from 10 s (bands at 66 k-points) to 26 s (bands at 586 k-points) on 16 vCPUs (AMD EPYC), summing to 2.7 min.", "BoltzTraP2, band interpolation and Boltzmann transport, 4 runs (12 atoms, 9 bands): from 15 s (66 irreducible k-points) to 21 s (1,173 irreducible k-points) on 4 vCPUs (AMD EPYC), summing to 67 s.", "Together these used 47 vCPU-minutes."]}}